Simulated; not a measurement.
{"formula": "BaSrMgSe3", "space_group": "Pnma", "property": "refractive index and optical absorption", "method": {"name": "r²SCAN+rVV10 by independent particles, moved to HSE06's gap, without excitons, local fields, phonons or spin–orbit coupling", "program": "dft", "known_error": "In our tests on 54 crystals with direct gaps over 1.2 eV, it missed the refractive index measured below the gap by 3% on average, while Abbe numbers were about a quarter too high, and absorption near the edge was often only half the measured."}, "notes": ["The onsets share the error of HSE06's gap. In our tests on 150 semiconductors to which it gave 1 to 4 eV, HSE06 missed the measured gap by 0.3 eV on average, and was up to about 1 eV too narrow in ionic ones.", "The remaining notes are on the crystal's structure and ground state.", "The gap in r²SCAN+rVV10 is typically 20 to 30% too narrow, by our tests."], "caution": "Some of these results are doubtful; see the notes after them.", "values": {"refractive_index_at_long_wavelengths": 2.25, "electronic_permittivity": 5.05, "refractive_index_at_589_nm": 2.36, "birefringence_at_long_wavelengths": 0.008, "birefringence_at_589_nm": 0.005, "abbe_number": 15, "onset_of_direct_absorption_at_1_per_μm_eV": 3.29, "onset_above_band_gap_eV": 0.4, "onset_of_direct_absorption_at_10_per_μm_eV": 4.1, "direct_absorption_at_589_nm_per_μm": 0, "efficiency_of_an_ideal_solar_cell_0.5_μm_thick_by_direct_absorption_percent": 1.8}, "structure": {"cell": {"a": 9.088, "b": 4.449, "c": 17.122}, "sites": [["Ba", "4c", 0.0786, 0.25, 0.2094], ["Sr", "4c", 0.2396, 0.25, 0.9563], ["Mg", "4c", 0.121, 0.25, 0.6286], ["Se", "4c", 0.0125, 0.25, 0.405], ["Se", "4c", 0.1848, 0.25, 0.7753], ["Se", "4c", 0.3731, 0.25, 0.564]], "relaxed_in": "r²SCAN+rVV10", "starting_structure": "a calculated one from the Open Quantum Materials Database"}, "ground_state": {"method": "r²SCAN+rVV10", "program": "dft", "energy_above_hull_meV_per_atom": 35, "magnetic_order": "none"}, "notes_on_the_results": {"notes": ["Every transition is moved up by 0.46 eV, which makes the least direct gap 2.90 eV, as in HSE06. That is also its band gap.", "The transition across r²SCAN+rVV10's least direct gap, at Γ, is forbidden or nearly so: its Kane energy 2|p|²/m is under 0.01 eV. The first transition at that point whose mean Kane energy is 1 eV or more lies 0.37 eV higher.", "Direct absorption that is under 1 per μm, but can still matter in a thick piece, begins at the least direct gap of 2.90 eV.", "Some polarisation reaches 1 per μm at 3.26 eV, and at 3.50 eV all of them do, a spread of 0.24 eV. By axis, it is first reached at 3.26 eV along a, 3.29 eV along b and 3.50 eV along c. In between, the strongest absorption falls back to 1.7 per μm, at 3.33 eV.", "Up to 10 eV, the mean ε₂, smoothed by 0.1 eV, has a peak of 9.5 at 6.3 eV.", "Sunlight (AM1.5G) offers 2.5 mA/cm² above the band gap of 2.90 eV, of which a film 500 nm thick on a mirror, with no reflection at its front, absorbs 0.8. With only the radiative loss of a perfect absorber with that gap, a film's efficiency would be 1.8%.", "Spin–orbit coupling, which is left out, narrows the band gap by 0.09 eV, and may move the onsets by as much."]}, "run_times": {"this_property": ["HSE06 single point with band energies (24 atoms, 20 k-points, bands at 4 k-points): 54 s on 32 vCPUs (Intel Xeon).", "r²SCAN+rVV10 single point with independent-particle optics (24 atoms, 30 k-points, 318 bands, k·p interpolation between the k-points): 5.8 min on 4 vCPUs (Intel Xeon).", "r²SCAN+rVV10 single point with independent-particle optics (24 atoms, 30 k-points, 1 k-point for the optics, 85 empty bands): 45 s on 16 vCPUs (Intel Xeon).", "Together these used 64 vCPU-minutes."]}}